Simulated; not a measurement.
{"formula": "Mn2TiSnO6", "space_group": "R3", "property": "infrared spectrum", "method": {"name": "r²SCAN+U (U = 1.7 eV on Mn and 1.4 eV on Ti), from the harmonic vibrations at Γ and the Born charges, with those charges from Berry phases, and with the electronic permittivity in HSE06", "program": "dft", "known_error": "In our tests of r²SCAN on 200 measured infrared and Raman lines of 41 crystals, half of the frequencies were within 1.6% and nine in ten within 7%, soft ones worst, but no intensity was compared with a measurement; none of those tests was on a magnet."}, "notes": ["In our tests HSE06's electronic permittivity was 5% below the measured one in MnO, and 7 to 25% below PBEsol+U's in four oxides.", "By symmetry, the optical modes are 9A + 9E, seen in both Raman and infrared spectra.", "Only a few kinds of bond are examined in naming a mode's motion, so it may also stretch others.", "The lines are at their harmonic, transverse frequencies. Stability away from Γ wasn't calculated. Intensities are areas, averaged over directions and for a mole of the formula as it's written. A relative one has the largest as 100. Brackets give the direction of the field that is absorbed. Only the main shares of the kinetic energy are given.", "The values leave out spin–orbit coupling.", "The remaining notes are on the crystal's structure and ground state.", "In our tests on oxides of divalent Mn or Ni, the gap in r²SCAN with a U was mostly too narrow, by up to 1.8 eV.", "r²SCAN+U can choose the wrong magnetic order, or give one to a crystal that really has none."], "structure": {"cell": {"a": 5.305, "c": 13.85}, "sites": [["Mn", "3a", 0, 0, 0], ["Mn", "3a", 0, 0, 0.4954], ["Ti", "3a", 0, 0, 0.219], ["Sn", "3a", 0, 0, 0.7173], ["O", "9b", 0.0514, 0.7131, 0.2862], ["O", "9b", 0.058, 0.3586, 0.7883]], "relaxed_in": "r²SCAN+U (U = 1.7 eV on Mn and 1.4 eV on Ti)", "starting_structure": "a calculated one from the Alexandria database"}, "values": {"infrared_active_lines": 18, "strongest_line_cm-1": 356, "its_intensity_km_per_mol": 3989, "total_intensity_km_per_mol": 11124, "highest_polar_longitudinal_frequency_cm-1": 736, "lines": [{"frequency_cm-1": 142, "symmetry": "A (∥ c)", "relative_intensity": 0, "raman_active": true, "kinetic_energy": "Mn 87%"}, {"frequency_cm-1": 171, "symmetry": "A (∥ c)", "relative_intensity": 7, "raman_active": true, "kinetic_energy": "Mn 69%, Sn 16%"}, {"frequency_cm-1": 181, "symmetry": "E (⊥ c)", "relative_intensity": 10, "raman_active": true, "kinetic_energy": "Mn 57%, O 42%"}, {"frequency_cm-1": 207, "symmetry": "E (⊥ c)", "relative_intensity": 0, "raman_active": true, "kinetic_energy": "Mn 47%, Sn 27%"}, {"frequency_cm-1": 230, "symmetry": "E (⊥ c)", "relative_intensity": 18, "raman_active": true, "kinetic_energy": "O 59%, Mn 29%"}, {"frequency_cm-1": 236, "symmetry": "A (∥ c)", "relative_intensity": 46, "raman_active": true, "kinetic_energy": "O 66%, Sn 28%"}, {"frequency_cm-1": 253, "symmetry": "E (⊥ c)", "relative_intensity": 8, "raman_active": true, "kinetic_energy": "O 73%"}, {"frequency_cm-1": 319, "symmetry": "E (⊥ c)", "relative_intensity": 5, "raman_active": true, "kinetic_energy": "Ti 51%, O 22%"}, {"frequency_cm-1": 346, "symmetry": "A (∥ c)", "relative_intensity": 6, "raman_active": true, "kinetic_energy": "Ti 70%, Sn 15%"}, {"frequency_cm-1": 356, "symmetry": "E (⊥ c)", "relative_intensity": 100, "raman_active": true, "kinetic_energy": "O 82%"}, {"frequency_cm-1": 380, "symmetry": "A (∥ c)", "relative_intensity": 0, "raman_active": true, "kinetic_energy": "O 97%"}, {"frequency_cm-1": 395, "symmetry": "A (∥ c)", "relative_intensity": 0, "raman_active": true, "kinetic_energy": "O 99%"}, {"frequency_cm-1": 454, "symmetry": "E (⊥ c)", "relative_intensity": 5, "raman_active": true, "kinetic_energy": "O 95%"}, {"frequency_cm-1": 485, "symmetry": "A (∥ c)", "relative_intensity": 0, "raman_active": true, "kinetic_energy": "O 99%"}, {"frequency_cm-1": 499, "symmetry": "E (⊥ c)", "relative_intensity": 24, "raman_active": true, "kinetic_energy": "O 91%", "motion": "stretches Ti–O and Sn–O"}, {"frequency_cm-1": 549, "symmetry": "A (∥ c)", "relative_intensity": 28, "raman_active": true, "kinetic_energy": "O 96%", "motion": "stretches Sn–O and Ti–O"}, {"frequency_cm-1": 598, "symmetry": "E (⊥ c)", "relative_intensity": 20, "raman_active": true, "kinetic_energy": "O 97%", "motion": "stretches Sn–O"}, {"frequency_cm-1": 730, "symmetry": "A (∥ c)", "relative_intensity": 0, "raman_active": true, "kinetic_energy": "O 100%", "motion": "stretches Sn–O and Ti–O"}]}, "ground_state": {"method": "r²SCAN+U", "program": "dft", "energy_above_hull_meV_per_atom": 39, "magnetic_order": "ferrimagnetic"}, "notes_on_the_results": {"notes": ["The Born charges, as means over directions and each element's atoms, are 2.40 for Mn, 5.66 for Ti, 4.71 for Sn and −2.53 for O. A line's dipole needn't follow from the mean Born charges, since their principal values run from −4.13 to −1.64 for O.", "The remaining notes are on the crystal's structure and ground state.", "Its opposed Mn moments are equal, as in an antiferromagnet, and it counts as ferrimagnetic only because no symmetry relates their sites."]}, "run_times": {"this_property": ["r²SCAN+U finite-difference Γ-point phonons with their ground state (10 atoms, 5×5×5 k-mesh, spin-polarised): 1.9 min on 16 vCPUs (Intel Xeon).", "r²SCAN+U single point with Berry-phase polarisation (10 atoms, 6×6×6 k-mesh, spin-polarised): 35 s on 4 vCPUs (Intel Xeon).", "r²SCAN+U single point with Berry-phase polarisation, 20 runs (10 atoms, 6×6×6 k-mesh, spin-polarised): 14 to 36 s each on 16 vCPUs, summing to 7.6 min.", "HSE06 single point (10 atoms, 50 k-points, spin-polarised): 22 s on 16 vCPUs (Intel Xeon).", "HSE06 DFPT permittivity and Born charges with their ground state (10 atoms, 50 k-points, further k-points of its own for the field's response, spin-polarised): 2.4 min on 16 vCPUs (Intel Xeon).", "Together these used 3.3 vCPU-hours."]}}